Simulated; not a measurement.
{"formula": "Sr2La2CoFeO8", "space_group": "Pm", "property": "Bader charges", "method": {"name": "r²SCAN+U (U = 2.3 eV on Co and 2.5 eV on Fe), with Bader's analysis of the density", "program": "our DFT code", "known_error": "In our tests on over 100 crystals, our DFT code's and VASP's mean charges of an element differed by 0.01 e in the median, and by about 0.3 e at most, in perchlorates, where our DFT code's match a calculation with all the electrons."}, "notes": ["Sites are numbered by element in the order of the structure's list, and are given only where an element's atoms differ by 0.05 e or more.", "A Bader charge is not an oxidation state: in a salt it's usually smaller, and in an alloy it also counts how the atoms share the space.", "Our own script averages the atoms' charges, and gives any maximum of the density on a bond between two like atoms of a non-metal or metalloid to those atoms.", "The remaining notes are on the crystal's structure and ground state.", "In our tests on oxides, the gap in r²SCAN with a U missed measured ones by 0.5 eV on average, and was about as often too wide as too narrow.", "r²SCAN+U can choose the wrong magnetic order, or give one to a crystal that really has none.", "With a U, an order of the d orbitals can distort a crystal far more than it really does."], "caution": "The crystal's structure or ground state is in some doubt; see the notes after the results.", "structure": {"cell": {"a": 5.401, "b": 5.386, "c": 6.97, "beta": 112.72}, "sites": [["Sr", "1a", 0, 0, 0], ["Sr", "1b", 0.209, 0.5, 0.4233], ["La", "1a", 0.6993, 0, 0.4293], ["La", "1b", 0.4928, 0.5, 0.9924], ["Co", "1a", 0.35, 0, 0.7044], ["Fe", "1b", 0.8587, 0.5, 0.72], ["O", "1a", 0.2093, 0, 0.3756], ["O", "1a", 0.5338, 0, 0.0697], ["O", "1b", 0.0218, 0.5, 0.0341], ["O", "1b", 0.6791, 0.5, 0.3655], ["O", "2c", 0.1052, 0.2474, 0.7089], ["O", "2c", 0.6023, 0.25, 0.7163]], "relaxed_in": "r²SCAN+U (U = 2.3 eV on Co and 2.5 eV on Fe)", "starting_structure": "a calculated one from the Materials Project"}, "values": {"mean_charges_e": {"Sr": 1.58, "La": 2.11, "Co": 1.52, "Fe": 1.88, "O": -1.35}, "charges_of_unlike_sites_e": {"O1": -1.42, "O2": -1.4, "O3": -1.4, "O4": -1.41, "O5": -1.29, "O6": -1.29}, "mean_basin_volumes_Å3": {"Sr": 15.7, "La": 18.2, "Co": 7.6, "Fe": 7.1, "O": 13.1}}, "ground_state": {"method": "r²SCAN+U", "program": "our DFT code", "energy_above_hull_meV_per_atom": 20, "magnetic_order": "antiferromagnetic"}, "notes_on_the_results": {"notes": ["The remaining notes are on the crystal's structure and ground state.", "The crystal's relaxation began in space group Amm2 with 14 atoms in the primitive cell, and didn't keep that symmetry.", "Another structure of this formula, one from the Materials Project in space group Amm2, lies 19 meV per atom below the crystal."]}, "run_times": {"this_property": ["Our DFT code, r²SCAN+U single point with Bader charges (28 atoms, 120 k-points, spin-polarised): 2.0 min on 16 vCPUs (AMD EPYC)."]}}